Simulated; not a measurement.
{"formula": "Cs2UAs2S6", "space_group": "C2/m", "property": "band gap", "method": {"name": "HSE06, without phonons or spin–orbit coupling, but for the values that name the coupling", "program": "dft", "known_error": "In our three tests on gaps that end in an empty f level, HSE06 without spin–orbit coupling lay 0 to 1.1 eV above the measured optical gap."}, "notes": ["The change that spin–orbit coupling makes to the gap is from HSE06 made self-consistent with it.", "Coordinates of k are in the reciprocal axes of the conventional cell."], "values": {"band_gap_eV": 1.82, "gap_type": "indirect", "valence_top_at": "zone-boundary point k = (0.5, 0.5, 0)", "conduction_bottom_at": "zone-boundary point k = (0.5, 0.5, −0.5)", "least_direct_gap_eV": 1.99, "least_direct_gap_at": "zone-boundary point k = (0.5, 0.5, 0)", "band_gap_with_spin_orbit_eV": 1.61, "least_direct_gap_with_spin_orbit_eV": 1.75}, "structure": {"cell": {"a": 15.129, "b": 6.992, "c": 7.091, "beta": 113.33}, "sites": [["Cs", "4i", 0.2529, 0, 0.7802], ["U", "2a", 0, 0, 0], ["As", "4i", 0.4657, 0, 0.6329], ["S", "4i", 0.1645, 0, 0.2439], ["S", "8j", 0.0618, 0.2616, 0.8092]], "relaxed_in": "r²SCAN+rVV10", "starting_structure": "a calculated one from the Alexandria database"}, "ground_state": {"method": "r²SCAN+rVV10", "program": "dft", "energy_above_hull_meV_per_atom": 98, "band_gap_eV": 0.97, "band_gap_with_spin_orbit_eV": 0.76, "magnetic_order": "none"}, "run_times": {"this_property": ["HSE06 single point with band energies, 2 runs (11 atoms, bands at 3 k-points): 77 s (12 k-points) and 3.5 min (48 k-points) on 16 vCPUs (Intel Xeon).", "HSE06+SOC single point with band energies (11 atoms, 12 k-points, bands at 3 k-points): 3.3 min on 16 vCPUs (AMD EPYC).", "Together these used 2.1 vCPU-hours."]}}